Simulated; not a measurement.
{"formula": "TaNbO2N2", "space_group": "C2/m", "property": "band gap under pressure", "method": {"name": "r²SCAN, from cells of slightly less and more volume with the shape and atoms relaxed, at 0 K", "program": "dft", "known_error": "In our tests of r²SCAN on nine mostly stiff crystals without moments, the gap's dE/d ln V was on average 1.0 eV from the measured one and its dE/dP 7 meV per GPa, though a soft crystal's error per GPa can be many times that."}, "notes": ["The slopes leave out spin–orbit coupling, which can change them.", "The remaining notes are on the crystal's structure and ground state.", "The gap in r²SCAN is typically 20 to 30% too narrow, by our tests."], "caution": "Some of these results are doubtful; see the notes after them.", "values": {"gap_slope_with_pressure_meV_per_GPa": null, "gap_slope_with_log_volume_eV": null, "least_direct_gap_slope_with_log_volume_eV": -2.04, "hydrostatic_bulk_modulus_GPa": 220}, "structure": {"cell": {"a": 13.086, "b": 3.855, "c": 6.746, "beta": 107.77}, "sites": [["Ta", "4i", 0.1046, 0, 0.211], ["Nb", "4i", 0.1857, 0, 0.8065], ["O", "4i", 0.1411, 0, 0.5068], ["O", "4i", 0.3681, 0, 0.7905], ["N", "4i", 0.0539, 0, 0.8625], ["N", "4i", 0.2575, 0, 0.148]], "relaxed_in": "r²SCAN", "starting_structure": "a calculated one, made by putting other elements into a structure from the Materials Project or the Crystallography Open Database and relaxing it with the learned potential PET-OMat"}, "ground_state": {"method": "r²SCAN", "program": "dft", "energy_above_hull_meV_per_atom": 41, "band_gap_eV": 2.33, "band_gap_with_spin_orbit_eV": 2.33, "magnetic_order": "none"}, "notes_on_the_results": {"notes": ["With 2% less and more volume (steps of 0.02 in ln V), and the shape and atoms relaxed, the pressure changes by +4.61 and −4.18 GPa, which is a bulk modulus of 220 GPa. Each 1% of volume changes a by 0.37%, b by 0.31% and c by 0.29%, and the angles too.", "The r²SCAN gap changes by +41 meV when squeezed and by −85 meV when stretched. Those make no single slope, as the bottom of the conduction bands moves to another k-point when squeezed. The squeezed side alone gives a dE/d ln V of −2.05 eV and the stretched side −4.24, and neither counts as a result.", "The least direct gap changes by +40 meV when squeezed and by −42 meV when stretched, so its dE/d ln V is −2.04 eV and its dE/dP is 9.3 meV per GPa."]}, "run_times": {"this_property": ["r²SCAN relaxation in a fixed cell, 7 runs (12 atoms, 240 k-points): from 13 s (6 steps) to 20 s (7 steps) on 16 vCPUs (AMD EPYC), summing to 2.0 min.", "r²SCAN single point with band energies, 3 runs (12 atoms, 72 k-points): from 13 s to 14 s (both of those: bands at 77 k-points) on 4 vCPUs (AMD EPYC), summing to 40 s.", "Together these used 35 vCPU-minutes."]}}